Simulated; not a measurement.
{"formula": "TaFeRuPt", "space_group": "Pmmm", "property": "optical response and colour of a metal", "method": {"name": "r²SCAN", "program": "dft", "known_error": "In our tests on 21 metals, its reflectance near 633 nm missed the measured one by 4 percentage points in the median, but by 19 to 28 in copper, TiN and AuAl₂, and in an earlier test by 38 in VN."}, "notes": ["The spectrum is that of independent particles, without local fields or spin–orbit coupling. The free electrons' damping isn't calculated, but taken as 0.1 eV. The transitions between bands are smeared by 0.1 eV, and their lifetimes, which would smooth peaks and dips, are left out.", "A reflectance is a flat surface's at normal incidence, and the colour is that of its mirror reflection in daylight. They and ε are means over polarisations. The film is free-standing and has that mean ε, and the sunlight is AM1.5G. The sphere is far smaller than the wavelength, and a value for a range is a mean over photon energy.", "These are the figures of the magnetic order that is given, and can change much with that order. The plasma energy and colour can be far off if the moments are false.", "The lowest plasmon is taken as the first energy at which ε₁ rises through zero with an ε₂ under 2, or under 5 if that zero is sharp. The strongest peak of energy loss can lie far higher. Over 8 eV ε₁ often grazes zero, so the plasmon can be many eV wide, and another zero could have counted. Its energy hasn't been tested against measurement.", "The remaining notes are on the crystal's structure and ground state.", "r²SCAN puts the magnetic metals Cr, Fe and Co too low in energy beside many of their compounds, so one that has been made can seem unstable, most of all where that element is among its competing phases.", "r²SCAN can give a metal moments that are too large, or that the real one lacks, and can choose the wrong order."], "structure": {"cell": {"a": 3.713, "b": 3.845, "c": 4.071}, "sites": [["Ta", "1a", 0, 0, 0], ["Fe", "1g", 0, 0.5, 0.5], ["Ru", "1f", 0.5, 0.5, 0], ["Pt", "1d", 0.5, 0, 0.5]], "relaxed_in": "r²SCAN", "starting_structure": "a calculated one from the Alexandria database"}, "values": {"unscreened_plasma_energy_of_free_electrons_eV": 4.71, "least_unscreened_plasma_energy_over_polarisations_eV": 4.51, "polarisation_of_plasmon_and_onset": "none, as they are those of the mean ε", "lowest_plasmon_eV": 14.0, "interband_onset_eV": null, "reflectance_percent": {"450 nm": 63, "550 nm": 59, "633 nm": 58, "650 nm": 57}, "permittivity_at_633_nm": {"ε1": 17, "ε2": 34}, "interband_ε2": {"0.5 eV": 25, "0.75 eV": 25, "1 eV": 27, "1.25 eV": 26, "1.5 eV": 28, "2 eV": 34, "3 eV": 26, "5 eV": 9.8}, "colour_CIELAB": {"L*": 82, "a*": -1, "b*": -2, "C*": 3}, "sunlight_absorbed_by_an_opaque_piece_percent": 42, "daylight_through_a_10_nm_film_percent": 11, "width_of_hyperbolic_range_eV": 0.0, "absorption_of_a_small_sphere_in_water_um2_per_um3": {"400 to 700 nm": 7.6, "700 to 1350 nm": 3.4}, "mean_interband_ε2_from_800_to_2500_nm": 26}, "ground_state": {"method": "r²SCAN", "program": "dft", "energy_above_hull_meV_per_atom": 40, "magnetic_order": "ferromagnetic"}, "notes_on_the_results": {"notes": ["The free electrons' plasma energy is 4.71 eV (4.8 along a, 4.5 along b and 4.8 along c). The mean ε₁ first rises through zero at 0.76 eV, but with an ε₂ of 30 that is too damped to count as a plasmon. The lowest zero that is sharp, or has little loss, is the plasmon at 14.00 eV.", "Up to 8 eV, the mean ε₂ of the transitions between bands has a local peak of 37 at 2.4 eV. It is already over 1 at 0.3 eV, the lowest energy that is looked at, so no onset is given. A clear window, in which it stays under 1 just above the plasmon, is looked for only where the plasmon lies under 5 eV.", "At 633 nm, depending on the polarisation, it reflects 59% along a, 56% along b and 58% along c, a contrast of 3 points.", "The absorption of a small sphere of it in water has no strong, clear peak between 0.5 and 5 eV, but rises to 49 μm² per μm³ by 5 eV. The sphere's plasmon needs ε₁ near −3.5 and a small ε₂.", "From 2.41 eV to 2.90 eV, ε₁ is negative for one polarisation and positive for another, and that is the widest of several such stretches. But to count as hyperbolic it has to be larger in size than ε₂ in both, and no such range is 0.05 eV wide. Within that stretch it comes nearest at 2.65 eV, where ε is −3.9 + 43i along a, 3.3 + 37i along b and −0.82 + 26i along c."]}, "run_times": {"this_property": ["r²SCAN single point with independent-particle optics (4 atoms, 3,744 k-points, 1,872-point k-mesh for the optics, 72 bands, k·p interpolation between the k-points, spin-polarised): 51 s on 16 vCPUs (AMD EPYC)."]}}